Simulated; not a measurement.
{"material": "amorphous W₇₅Hf₁₁Ni₈Si₆", "family": "amorphous metals", "design": {"base": "W", "second": "Ni", "second_percent": 8, "third": "Si", "third_percent": 6, "fourth": "Hf", "fourth_percent": 11}, "nominal_atomic_percent": {"Hf": 11.0, "Ni": 8.0, "Si": 6.0, "W": 75.0}, "method": "One cell of this glass, which learned potentials quenched from the melt and DFT then relaxed. One cell's values scatter about the glass's. So fast a quench leaves more disorder than a real glass has, and the composition may really crystallise or unmix. VASP then calculated the cells in r²SCAN at one k-point, without spin. A cell counts as relaxed if no force is over 0.15 eV/Å. For the moduli, our DFT code relaxed the atoms of this cell further, to a tolerance of 0.01 eV/Å, in r²SCAN at one k-point, at VASP's volume and with spin treated as in VASP. No atom moved by more than 0.03 Å. Our DFT code then relaxed the atoms again under each of six strains, at ±1%. A cell gives no moduli if an atom then moves by over 0.15 Å. One k-point is coarse for a metal, so a finer mesh could move the moduli either way. The moduli are Voigt's averages, an upper bound. Neighbours are counted within the mean of their solid-angle shells, and their means are over the atoms. The mean bond length averages each kind of bond's median. The formation energy is from the elements' crystals and molecules, whose runs had their own cutoff and k-meshes, with no correction.", "check_against_measurements": {"summary": "Against measurements on amorphous metals, this method's mean error, and its root-mean-square error in a change, were: density 3% high and 9% (31 cases); Young's modulus 9% low and 17% (58 cases, and 2 with no value). Over amorphous materials of all sorts, they were 1% high and 2% for 50 bond lengths, and 1% high and 13% for 53 coordination numbers. No formation energy or thermal conductivity was compared. Magnetisations were compared almost only for alloys rich in Fe, Co and Ni. The spins start parallel, so a dilute alloy can keep a moment here and really be no ferromagnet, as Co₄₅Y₅₅ did, with 0.12 T. Moduli for which DFT relaxed the atoms under strain, as here, weren't compared with measurements. In those that were, a learned potential proposed how the atoms shift, which relaxes them less fully, and so gives stiffer values. So this record's method is probably further below measured moduli, on average, than that comparison shows.", "properties": {"density": {"bar": "missed, with an error in a change of 9%, against a bar of 5.5% and 80% for predicting no change", "least_change_taken_as_resolved": "10%"}, "Young's modulus": {"bar": "unchecked", "least_change_taken_as_resolved": "22%"}}}, "atoms_in_the_cell": {"Hf": 11, "Ni": 8, "Si": 6, "W": 75}, "density_g_per_cm3": 16.616, "youngs_modulus_gpa": 164.057, "mean_coordination": 12.46, "mean_bond_length_angstrom": 2.86, "formation_energy_ev_per_atom": 0.248, "bulk_modulus_gpa": 238.719, "shear_modulus_gpa": 59.207, "failures": [], "structure_from_the_learned_potential": {"cubic_cell_side_angstrom": 11.778, "positions_angstrom": {"Hf": [[6.108, 6.295, 2.774], [10.738, 4.343, 11.765], [2.0, 4.356, 11.605], [0.392, 8.616, 5.631], [0.3, 2.574, 7.205], [3.12, 5.776, 2.454], [2.224, 10.797, 1.544], [3.85, 9.066, 6.905], [9.115, 5.65, 9.64], [6.169, 10.662, 0.795], [0.833, 9.548, 8.64]], "Ni": [[2.284, 10.825, 6.232], [0.819, 10.728, 3.905], [4.826, 2.276, 5.277], [4.438, 11.253, 2.654], [4.333, 7.507, 4.421], [6.425, 9.845, 6.818], [8.082, 7.738, 3.775], [4.663, 9.318, 11.054]], "Si": [[5.053, 5.131, 5.099], [8.253, 9.211, 5.41], [3.113, 3.081, 1.843], [2.381, 4.402, 7.221], [8.51, 10.423, 9.652], [2.511, 10.257, 10.679]], "W": [[0.463, 6.792, 10.402], [9.807, 2.714, 9.242], [7.65, 8.255, 1.494], [10.841, 11.603, 2.118], [5.238, 4.398, 0.623], [1.732, 6.902, 7.821], [0.722, 1.833, 1.252], [10.547, 8.652, 2.83], [0.416, 6.422, 1.356], [0.144, 9.067, 0.444], [2.419, 6.429, 5.275], [10.874, 7.21, 7.935], [7.863, 0.4, 7.955], [5.772, 7.734, 8.796], [10.689, 0.153, 8.954], [5.407, 1.709, 0.949], [9.667, 6.927, 5.515], [8.081, 0.95, 1.345], [7.793, 5.127, 4.701], [6.174, 5.314, 9.804], [4.865, 3.585, 7.479], [0.126, 1.516, 4.26], [6.003, 9.547, 3.926], [4.661, 11.57, 5.348], [0.457, 2.162, 10.24], [3.135, 9.789, 4.189], [7.463, 11.649, 5.483], [7.53, 8.201, 10.672], [2.553, 3.741, 4.65], [4.38, 8.567, 2.0], [7.793, 3.25, 11.341], [9.66, 1.472, 6.436], [0.637, 3.957, 2.712], [0.322, 11.413, 11.166], [7.617, 3.514, 2.499], [8.997, 1.292, 3.845], [4.356, 6.229, 7.243], [8.278, 7.879, 7.876], [4.497, 0.156, 10.262], [10.07, 2.728, 2.072], [9.279, 10.28, 0.325], [6.399, 7.445, 5.764], [6.269, 0.888, 3.335], [7.043, 5.413, 7.212], [6.103, 10.321, 9.216], [2.0, 0.271, 8.765], [5.241, 0.926, 7.778], [10.233, 8.764, 9.94], [10.213, 10.812, 4.724], [9.59, 4.45, 7.11], [0.16, 5.377, 6.278], [2.793, 1.326, 11.63], [7.384, 0.805, 10.497], [1.612, 8.295, 2.856], [8.299, 10.471, 2.939], [5.177, 3.479, 3.254], [2.55, 7.815, 0.199], [9.582, 5.839, 2.582], [0.148, 6.206, 3.895], [2.721, 1.543, 6.382], [3.489, 5.413, 9.566], [7.752, 5.685, 0.449], [0.141, 11.632, 6.539], [9.772, 10.008, 7.261], [2.78, 2.68, 9.064], [2.715, 1.265, 3.575], [5.201, 2.79, 10.207], [7.274, 2.684, 5.657], [5.171, 6.949, 0.014], [10.06, 1.358, 11.533], [10.096, 3.791, 4.616], [9.875, 7.288, 0.329], [7.372, 3.055, 8.423], [3.258, 8.092, 9.467], [0.357, 4.64, 8.999]]}}, "structure_relaxed_by_dft": {"cubic_cell_side_angstrom": 11.788, "positions_angstrom": {"Hf": [[6.059, 6.227, 2.853], [10.663, 4.324, 11.651], [1.967, 4.356, 11.649], [0.483, 8.648, 5.574], [0.303, 2.573, 7.19], [3.019, 5.722, 2.495], [2.481, 10.963, 1.423], [3.964, 9.064, 6.899], [9.017, 5.673, 9.632], [6.234, 10.595, 0.827], [0.84, 9.587, 8.57]], "Ni": [[2.415, 10.863, 6.292], [0.846, 10.692, 3.762], [4.892, 2.345, 5.333], [4.572, 11.197, 2.687], [4.346, 7.505, 4.456], [6.522, 9.903, 6.934], [8.122, 7.738, 3.801], [4.653, 9.343, 11.114]], "Si": [[5.33, 4.972, 5.262], [8.262, 9.238, 5.463], [2.89, 2.919, 2.062], [2.418, 4.384, 7.095], [8.678, 10.709, 9.909], [2.479, 10.129, 10.625]], "W": [[0.458, 6.846, 10.369], [9.805, 2.746, 9.245], [7.617, 8.185, 1.551], [10.859, 11.619, 2.109], [5.088, 4.336, 0.665], [1.772, 6.902, 7.772], [0.56, 1.856, 1.106], [10.566, 8.62, 2.811], [0.369, 6.473, 1.26], [0.23, 9.124, 0.357], [2.439, 6.392, 5.259], [10.895, 7.247, 7.932], [7.918, 0.448, 8.03], [5.865, 7.761, 8.844], [10.851, 0.195, 8.801], [5.299, 1.645, 1.002], [9.78, 7.005, 5.487], [8.014, 0.905, 1.367], [7.947, 5.215, 4.761], [6.065, 5.263, 9.824], [4.883, 3.585, 7.539], [0.061, 1.512, 4.122], [6.065, 9.53, 4.009], [4.789, 11.59, 5.361], [0.408, 2.161, 10.184], [3.203, 9.788, 4.188], [7.557, 11.716, 5.558], [7.595, 8.318, 10.702], [1.806, 3.676, 4.628], [4.39, 8.539, 2.064], [7.695, 3.267, 11.362], [9.738, 1.45, 6.379], [0.407, 4.058, 2.419], [0.388, 11.476, 11.133], [7.511, 3.534, 2.518], [9.028, 1.311, 3.819], [4.391, 6.228, 7.252], [8.311, 7.96, 7.906], [4.402, 0.062, 10.381], [9.926, 2.685, 1.906], [9.469, 10.144, 0.475], [6.462, 7.437, 5.799], [6.304, 0.899, 3.404], [7.088, 5.404, 7.287], [6.228, 10.392, 9.356], [2.046, 0.305, 8.762], [5.238, 0.872, 7.851], [10.265, 8.821, 9.902], [10.271, 10.756, 4.724], [9.612, 4.421, 7.093], [0.15, 5.405, 6.281], [2.805, 1.563, 11.564], [7.129, 0.916, 10.521], [1.599, 8.362, 2.756], [8.321, 10.432, 2.959], [5.037, 3.439, 3.272], [2.598, 7.797, 0.194], [9.507, 5.889, 2.545], [0.184, 6.223, 3.853], [2.785, 1.653, 6.388], [3.402, 5.379, 9.553], [7.666, 5.711, 0.48], [0.253, 11.662, 6.395], [9.749, 10.145, 7.315], [2.706, 2.76, 9.045], [2.683, 0.874, 3.934], [5.13, 2.791, 10.206], [7.298, 2.749, 5.682], [5.201, 6.921, 0.079], [9.901, 1.139, 11.388], [10.278, 3.833, 4.616], [9.886, 7.297, 0.285], [7.38, 3.027, 8.44], [3.309, 8.03, 9.452], [0.382, 4.67, 8.964]]}}, "run_times": ["tight r²SCAN relaxation in our DFT code, 6 runs (100 atoms): 39 to 85 s each on 16 vCPUs (AMD EPYC, Intel Xeon).", "r²SCAN relaxations in our DFT code at a strain of each sign, 32 runs (100 atoms): 71 to 393 s each on 16 vCPUs (AMD EPYC, Intel Xeon)."]}